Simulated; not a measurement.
{"formula": "Y2Sc2CBi2", "space_group": "I4/mmm", "property": "electric field gradients and quadrupole couplings", "method": {"name": "r²SCAN", "program": "dft", "known_error": "In our tests on 74 crystals, none a known magnet or with a U, 83 quadrupole couplings lay typically 10% from the measured ones, but small ones can be far off, and in four salts with nearly degenerate d orbitals Fe's Mössbauer splittings were mostly 1.6 to 3 times too large."}, "notes": ["The gradients are for atoms at rest. Vzz is the tensor's principal value of largest size. A coupling is the size of eQVzz/h, for the isotope's tabulated quadrupole moment Q (Stone, IAEA, INDC(NDS)-0833, 2021, and for Bi arXiv:2503.19488). The gradients are calculated with harder PAW data than usual, which can change the gradients at elements other than Bi by about a tenth.", "Spin–orbit coupling is left out, which can move the gradients at and beside Bi. In our tests it moved some heavy elements' by next to nothing, and Bi's in Bi₂Se₃ by over half.", "The gradients are those of the magnetic state, whose order, uneven filling of the orbitals or slight distortion can give a site a gradient or an asymmetry that the structure's symmetry forbids. Where it makes a site's atoms differ, the largest is given. An NQR line leaves out the hyperfine field of that order, which would split it."], "caution": "Some of these results are doubtful; see the notes after them.", "structure": {"cell": {"a": 4.549, "c": 15.95}, "sites": [["Y", "4e", 0, 0, 0.1574], ["Sc", "4c", 0, 0.5, 0], ["C", "2a", 0, 0, 0], ["Bi", "4e", 0, 0, 0.3602]], "relaxed_in": "r²SCAN", "starting_structure": "a calculated one from the Alexandria database"}, "values": {"sites": {"Y": {"Vzz_1e21_V_per_m2": -8.64, "asymmetry": 0.0}, "Sc": {"Vzz_1e21_V_per_m2": -11.4, "asymmetry": 0.15, "isotope": "45Sc", "quadrupole_coupling_size_MHz": 60.8, "highest_NQR_line_MHz": 13.0}, "C": {"Vzz_1e21_V_per_m2": 0.82, "asymmetry": 0.0}, "Bi": {"Vzz_1e21_V_per_m2": 1.69, "asymmetry": 0.0, "Vzz_axis": "along c (towards a neighbouring Y)", "isotope": "209Bi", "quadrupole_coupling_size_MHz": 17.2, "highest_NQR_line_MHz": 2.87}}}, "ground_state": {"method": "r²SCAN", "program": "dft", "energy_above_hull_meV_per_atom": 0, "magnetic_order": "ferromagnetic"}, "notes_on_the_results": {"notes": ["By Löwdin's projections, Bi's p orbital along the axis of Vzz holds 1.34 electrons, and the two across it 1.32 each on average. These counts move charge from anions to cations, so they compare only between sites with like neighbours, and to about 0.03 electron. In our tests an imbalance of under 0.2 electron followed the gradient poorly.", "At Y, Sc and C, a coarser mesh of k-points may change the gradient by up to a quarter, or by 0.04 × 10²¹ V/m² where it is small.", "The remaining notes are on the crystal's structure and ground state.", "DFT often gives a metal weak moments that the real one lacks, so this one's may not be real."]}, "run_times": {"this_property": ["r²SCAN single point with electric field gradients, 2 runs (7 atoms, spin-polarised, 800 eV cutoff): 61 s (1,125 k-points) and 2.5 min (2,700 k-points) on 16 vCPUs (AMD EPYC).", "r²SCAN single point (7 atoms, 512 k-points, spin-polarised): 64 s on 4 vCPUs (AMD EPYC).", "Together these used 61 vCPU-minutes."]}}